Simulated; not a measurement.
{"formula": "La2Ge", "space_group": "P-62m", "property": "relaxed structure and formation energy", "method": {"name": "r²SCAN", "program": "dft", "known_error": "On alloys and other crystals with few anions or none in our tests, it missed measured formation enthalpies by 0.05 eV per atom and volumes by 1.5% on average. Its competing phases and elements may have used any of our builds. Put on one zero, their energies agreed within 0.13 meV per atom in nine of ten, but about one magnetic run in fifty ended in another state."}, "notes": ["A learned potential took the relaxation's first steps, and DFT finished it. No distortion of lower symmetry was looked for, except any that an order of spins or orbitals brings, so the crystal may be unstable against one.", "The hull is built from a list of measured and predicted phases of these elements, in the same method. Most of those were relaxed by a learned potential and then loosely by DFT, which in a few left the potential's cell as it was.", "The states at the Fermi level are averaged over about 0.1 eV.", "A label such as La1 counts that element's sites, in the structure's order.", "The formation energy is relative to double hcp La and diamond Ge.", "Our list of phases has no other structure of this formula, so none was compared.", "r²SCAN can give a metal moments that are too large, or that the real one lacks, and can choose the wrong order."], "structure": {"cell": {"a": 8.391, "c": 4.546}, "sites": [["La", "3f", 0.41, 0, 0], ["La", "3g", 0.741, 0, 0.5], ["Ge", "1a", 0, 0, 0], ["Ge", "2d", "1/3", "2/3", 0.5]], "relaxed_in": "r²SCAN", "before_relaxation": {"source": "a calculated one from the Open Quantum Materials Database", "space_group": "P-62m", "cell": {"a": 8.349, "c": 4.367}, "sites": [["La", "3f", 0.4157, 0, 0], ["La", "3g", 0.7332, 0, 0.5], ["Ge", "1a", 0, 0, 0], ["Ge", "2d", "1/3", "2/3", 0.5]]}}, "values": {"formation_energy_eV_per_atom": -0.744, "energy_above_hull_meV_per_atom": 24, "cohesive_energy_eV_per_atom": 4.66, "band_gap_eV": 0.0, "states_at_fermi_level_per_eV_per_atom": 0.7, "unenhanced_sommerfeld_coefficient_mJ_per_K2_per_mol_of_atoms": 1.64, "density_g_per_cm3": 6.3, "volume_Å3_per_atom": 30.8, "magnetic_order": "ferromagnetic", "kind_of_order_is_decided_in_this_method": true, "net_moment_μB_per_formula_unit": 1.95, "dimensions_of_bonding": 3, "is_polar": false, "nearest_neighbours_Å": {"La–Ge": 3.14}, "neighbours": {"La1": "5 Ge (4 at 3.41 and 1 at 3.44 Å) and 6 La (2 at 3.59 and 4 at 3.77 Å)", "La2": "4 Ge (2 at 3.14 and 2 at 3.16 Å) and 8 La (2 at 3.59, 2 at 3.76 and 4 at 3.77 Å)", "Ge1": "9 La (6 at 3.14 and 3 at 3.44 Å) [tricapped trigonal prism]", "Ge2": "9 La (3 at 3.16 and 6 at 3.41 Å)"}, "lowest_mixture_of_other_formulas": [{"formula": "La7Ge3", "space_group": "P6_3mc", "share_of_atoms": 0.741, "formation_energy_eV_per_atom": -0.696, "structure_is_from": "Alexandria"}, {"formula": "La4Ge3", "space_group": "I-43d", "share_of_atoms": 0.259, "formation_energy_eV_per_atom": -0.974, "structure_is_by_analogy": true}], "energy_above_that_mixture_meV_per_atom": 24}, "notes_on_the_results": {"notes": ["The relaxed crystal is itself among the listed phases, one from OQMD."]}, "run_times": {"relaxation_and_ground_state": ["The learned potential PET-MAD, first guess at the structure, which DFT may not use (9 atoms): 13 s on 4 vCPUs (AMD EPYC).", "r²SCAN single point, 11 runs: from 17 s (9 atoms, 200 k-points, light settings) to 1.9 min (9 atoms, 200 k-points, spin-polarised, light settings) on 4 vCPUs (AMD EPYC), summing to 12 min.", "r²SCAN single point, 7 runs (18 atoms, spin-polarised): from 24 s (100 k-points, light settings) to 99 s (180 k-points, light settings) on 16 vCPUs (AMD EPYC), summing to 8.0 min.", "r²SCAN relaxation, 7 runs (spin-polarised): from 38 s (9 atoms, 225 k-points, 5 steps) to 3.0 min (18 atoms, 216 k-points, 3 steps) on 16 vCPUs (AMD EPYC), summing to 11 min.", "r²SCAN single point (9 atoms, 200 k-points, spin-polarised, light settings): 2.1 min on 4 vCPUs (AMD EPYC).", "r²SCAN single point with band energies, 2 runs (9 atoms, 432 k-points, spin-polarised): 33 s (bands at 12 k-points) and 43 s (bands at 98 k-points) on 16 vCPUs (AMD EPYC).", "Together these used 6.3 vCPU-hours."]}}